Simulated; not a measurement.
{"formula": "La2Rh4GeAs3", "space_group": "P-4m2", "property": "Bader charges", "method": {"name": "r²SCAN, with Bader's analysis of the density", "program": "our DFT code", "known_error": "In our tests on over 100 crystals, our DFT code's and VASP's mean charges of an element differed by 0.01 e in the median, and by about 0.3 e at most, in perchlorates, where our DFT code's match a calculation with all the electrons."}, "notes": ["Sites are numbered by element in the order of the structure's list, and are given only where an element's atoms differ by 0.05 e or more.", "A Bader charge is not an oxidation state: in a salt it's usually smaller, and in an alloy it also counts how the atoms share the space.", "Our own script averages the atoms' charges, and gives any maximum of the density on a bond between two like atoms of a non-metal or metalloid to those atoms.", "Electrons between the atoms, as in an electride, count as an atom's unless the density has a maximum there."], "caution": "The crystal's structure or ground state is in some doubt; see the notes after the results.", "values": {"mean_charges_e": {"La": 1.59, "Rh": -0.56, "Ge": 0.1, "As": -0.35}, "charges_of_unlike_sites_e": {"Rh1": -0.38, "Rh2": -0.38, "Rh3": -0.73, "As1": -0.28, "As2": -0.38}, "mean_basin_volumes_Å3": {"La": 20.7, "Rh": 18.6, "Ge": 15.6, "As": 18.1}}, "structure": {"cell": {"a": 4.313, "c": 9.981}, "sites": [["La", "2g", 0, 0.5, 0.2553], ["Rh", "1a", 0, 0, 0], ["Rh", "1b", 0.5, 0.5, 0], ["Rh", "2g", 0, 0.5, 0.6195], ["Ge", "1c", 0.5, 0.5, 0.5], ["As", "1d", 0, 0, 0.5], ["As", "2g", 0, 0.5, 0.8665]], "relaxed_in": "r²SCAN", "starting_structure": "a calculated one from the Alexandria database"}, "ground_state": {"method": "r²SCAN", "program": "our DFT code", "energy_above_hull_meV_per_atom": 31, "magnetic_order": "ferromagnetic", "kind_of_order_is_decided_in_this_method": false}, "notes_on_the_results": {"notes": ["The remaining notes are on the crystal's structure and ground state.", "The magnetic order is undecided, since the lowest states are too close to rank with confidence. DFT often gives a metal weak moments that the real one lacks, so this one's may not be real.", "The ground state leaves out spin–orbit coupling, which is strong on Rh, and can change or remove the moments, and with them the order and any gap."]}, "run_times": {"this_property": ["Our DFT code, r²SCAN single point with Bader charges (10 atoms, 512 k-points, spin-polarised): 40 s on 16 vCPUs (AMD EPYC)."]}}